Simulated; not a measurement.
{"material": "amorphous SiO₂/largely crystalline HfO₂ with an oxide layer of 75% Mo and 25% Pa", "family": "dipole layers between amorphous silica and largely crystalline hafnia", "design": {"dopant": "Pa", "codopant": "Mo", "share": 75}, "added_cations_1e14_per_cm2": {"Mo": 5.44, "Pa": 1.81}, "method": "Learned potentials made this structure. NEP89 quenched the two films, and PET-MAD relaxed them, and then, with every mass set to 25 u, melted the middle of the stack at 5000 K, held it at 3200 K for 4.5 ps, cooled it to 1400 K in 9 ps and then to 100 K, and relaxed it. r²SCAN at 500 eV (PAW, Γ point, dipole correction) then relaxed it for up to 12 steps, towards 0.12 eV/Å. Atoms tagged 0 stayed where the potentials put them, and those tagged 2 moved as one body. The undoped stacks' and crystalline oxides' values were calculated beforehand in the DFT code, with the same PAW files. A threshold shift is the vacuum step of a blank, which is the same stack with a layer of HfO₂, less this stack's.", "check_against_measurements": "This method missed its check: for six elements, differences between mean shifts were 0.32 V off, where 0.25 was allowed and predicting no change gives 0.44. That supports a large change's direction, and not its size. The other quantities are unchecked. No measured shift was compared for Mo. No measured shift was compared for Pa.", "limits": "There is no silicon channel, gate metal or fixed charge, and the layer was put at the interface by hand. The potentials have no explicit long-range electrostatics. PET-MAD's energies favour large dipoles more than r²SCAN's do, so it probably exaggerates differences between layers. The slab's free faces can set its gap. The melt's height is fixed by an assumed volume for each oxide, which the added thickness mostly repeats.", "note": "This is one small glass. Its step scatters from glass to glass by 0.6 to 1.2 V, depending on the layer, so only the mean of many is a prediction. A state's shares are as the DFT code divides it among the atoms, and another division would give other shares.", "zero_of_the_shifts": "The blank only adds HfO₂ to HfO₂, which should shift nothing, yet its vacuum step lies 0.26 ± 0.05 V from that of the stack with no layer, for an unknown cause. So the zero of these shifts is unsure by about that much, and those from the blank were mostly more negative than the measured ones. This layer's mean shift is negative from the blank and positive from the stack with no layer, so the calculation doesn't show which way it moves a threshold.", "threshold_shift_of_all_cells_V": {"mean": -0.238, "standard_error": 0.08, "cells": 124, "mean_from_the_stack_with_no_layer": 0.026}, "r2SCAN": {"vacuum_step_hafnia_less_silica_eV": -2.307, "slab_gap_eV": 2.239, "highest_filled_state_shares": {"Si": 0.02, "O": 0.95, "Hf": 0.0, "Pa": 0.03, "Mo": 0.01}, "lowest_empty_state_shares": {"Si": 0.0, "O": 0.38, "Hf": 0.05, "Pa": 0.0, "Mo": 0.57}, "threshold_shift_V": 0.799, "largest_force_left_eV_per_angstrom": 0.065, "dopants": {"Mo": {"effective_coordination_number": 4.09, "oxygen_bond_angstrom": 1.801, "share_of_its_oxygens_on_Si": 0.15, "share_of_its_oxygens_on_Hf": 0.46}, "Pa": {"effective_coordination_number": 5.3, "oxygen_bond_angstrom": 2.166, "share_of_its_oxygens_on_Si": 0.17, "share_of_its_oxygens_on_Hf": 0.33}}, "Si_O_Si_bridges": 45, "oxygens_on_one_Si": 6, "O_O_bonds": 0}, "structure_from_the_learned_potentials": {"cell_angstrom": [10.5, 10.5, 31.0], "elements": "Si O O O O O O Si O Si O O Si O Si Si O O O O O O O Si O Si Si Si O Si O O Si O Si O O O Si Si O O O O O O Si Si O O O O O O Si Si O O O O O Si Si O O O O Si O Si O Si O Hf Hf O Hf Hf Hf O O Hf Hf O O Hf Hf O Hf O O O O O O O Hf O Hf Hf O O O Hf O O O O O O Hf O O Hf O O O Hf O O O Hf O O O Hf O Hf O O O O O O O Hf Hf O Hf Hf O O O O Pa Mo O O O O O O O O Mo O O O Mo O O O Pa O O O O O O Mo O Mo O Mo O", "tags": "0001010101010001011001101010100111000001011010011110001100101100101111101222212122212212112121222111122122112211111112222221122111212121122121111111111111111111111111111111111", "positions_angstrom": [[4.192, 7.309, 6.41], [10.113, 2.678, 7.086], [5.676, 0.878, 5.288], [4.499, 4.636, 12.23], [7.445, 2.252, 6.793], [4.155, 7.33, 12.289], [2.158, 2.069, 6.564], [5.414, 8.299, 11.897], [2.629, 6.923, 6.182], [1.299, 2.458, 12.539], [1.363, 6.406, 8.51], [2.466, 5.921, 10.913], [7.486, 5.762, 8.744], [6.693, 7.176, 8.631], [5.198, 10.013, 6.107], [8.451, 0.293, 9.925], [8.448, 8.192, 6.543], [7.622, 5.46, 10.319], [8.875, 7.757, 10.947], [10.499, 6.681, 6.143], [5.989, 3.708, 5.42], [3.701, 2.911, 10.457], [0.889, 8.095, 10.474], [3.377, 1.341, 7.36], [10.348, 8.829, 12.828], [1.363, 6.176, 6.883], [7.8, 0.927, 14.921], [5.959, 2.256, 6.17], [5.482, 9.83, 12.441], [1.162, 3.162, 7.246], [6.44, 9.789, 7.128], [8.783, 5.624, 12.613], [1.196, 6.528, 10.112], [9.73, 10.292, 10.795], [8.837, 1.728, 7.39], [5.156, 6.067, 6.05], [8.263, 9.516, 8.946], [6.666, 4.734, 7.79], [5.213, 7.354, 9.248], [10.363, 5.248, 12.359], [4.788, 8.552, 5.504], [5.371, 2.023, 12.303], [4.837, 6.008, 10.044], [4.737, 2.256, 7.27], [7.147, 0.621, 10.825], [1.644, 3.34, 8.802], [6.424, 5.077, 6.196], [6.322, 0.702, 12.209], [7.451, 0.772, 13.368], [5.992, 7.139, 19.937], [0.289, 3.72, 12.616], [8.926, 6.031, 8.061], [8.643, 1.626, 8.998], [3.774, 10.405, 6.776], [4.15, 3.06, 12.012], [7.986, 6.532, 11.512], [4.245, 7.67, 8.007], [7.83, 5.786, 5.695], [5.232, 8.578, 10.29], [1.404, 4.589, 6.559], [0.711, 6.18, 13.386], [10.107, 8.766, 11.239], [8.938, 6.659, 6.55], [8.978, 0.225, 6.778], [0.742, 1.366, 13.55], [2.813, 1.052, 8.857], [0.046, 5.585, 10.766], [2.354, 2.286, 9.811], [1.342, 1.898, 11.003], [3.98, 5.954, 11.432], [6.691, 7.297, 12.111], [8.029, 9.513, 7.336], [10.059, 9.469, 15.8], [9.575, 1.499, 25.286], [4.327, 9.333, 24.184], [0.828, 7.894, 25.709], [6.076, 1.498, 25.286], [0.843, 2.991, 20.351], [9.575, 6.749, 25.284], [4.394, 9.616, 22.029], [2.577, 8.216, 23.892], [7.825, 9.336, 24.188], [2.577, 6.745, 25.282], [4.376, 4.35, 22.016], [0.823, 5.453, 25.651], [0.826, 4.082, 24.183], [9.675, 5.72, 21.528], [7.821, 5.455, 25.658], [2.557, 0.512, 21.618], [0.784, 4.342, 21.996], [7.827, 2.648, 25.712], [6.0, 4.57, 16.617], [6.076, 2.968, 23.896], [0.817, 9.605, 22.035], [7.827, 7.897, 25.712], [4.326, 7.894, 25.71], [7.825, 4.085, 24.186], [0.851, 6.903, 21.874], [5.821, 6.024, 18.184], [6.064, 0.562, 21.632], [7.845, 1.644, 21.865], [2.576, 2.966, 23.891], [4.324, 2.644, 25.71], [4.256, 8.373, 20.385], [7.821, 0.206, 25.66], [9.564, 0.246, 23.701], [0.797, 1.606, 21.888], [7.722, 2.712, 18.18], [0.829, 2.644, 25.71], [2.572, 0.241, 23.7], [2.587, 5.736, 21.591], [6.17, 9.609, 20.098], [4.343, 6.89, 21.824], [4.263, 3.034, 20.326], [4.186, 8.179, 18.231], [7.185, 10.161, 15.759], [2.56, 4.369, 20.126], [0.827, 9.332, 24.184], [9.575, 8.22, 23.896], [6.071, 0.245, 23.7], [0.823, 0.203, 25.653], [4.326, 4.083, 24.183], [2.573, 5.491, 23.699], [9.59, 4.312, 20.028], [10.004, 6.71, 16.354], [6.076, 6.746, 25.285], [6.07, 5.494, 23.698], [6.026, 5.703, 21.542], [2.535, 1.858, 20.089], [2.613, 7.106, 20.037], [4.327, 0.203, 25.656], [0.939, 3.437, 18.231], [6.077, 8.219, 23.897], [4.303, 1.628, 21.864], [9.564, 5.495, 23.699], [7.877, 2.964, 20.31], [9.578, 0.46, 21.622], [9.576, 2.97, 23.896], [2.576, 1.496, 25.283], [0.899, 8.34, 20.362], [4.326, 5.452, 25.655], [9.578, 1.81, 20.055], [6.062, 1.986, 20.124], [8.066, 8.219, 18.654], [9.835, 5.512, 17.961], [2.591, 4.076, 17.608], [1.527, 5.804, 17.845], [5.781, 4.584, 19.857], [8.24, 7.733, 14.526], [7.762, 4.412, 21.898], [7.785, 5.372, 18.257], [10.085, 6.792, 19.751], [5.523, 8.221, 14.429], [1.712, 9.661, 14.588], [0.607, 0.452, 15.188], [7.933, 6.98, 21.419], [1.448, 1.175, 16.456], [2.851, 2.765, 12.937], [6.886, 8.359, 15.408], [6.898, 2.214, 15.454], [7.773, 9.638, 22.036], [2.534, 3.911, 15.946], [0.278, 7.852, 14.652], [2.536, 7.503, 15.914], [9.3, 1.29, 15.268], [3.929, 3.057, 18.211], [6.472, 7.353, 16.832], [1.304, 8.4, 18.212], [8.882, 4.207, 16.093], [7.706, 8.498, 20.274], [3.85, 5.678, 17.81], [7.395, 3.496, 16.643], [2.595, 9.606, 20.185], [2.646, 7.396, 17.626], [9.488, 9.378, 20.279]]}, "structure_after_r2SCAN": {"cell_angstrom": [10.5, 10.5, 31.0], "elements": "Si O O O O O O Si O Si O O Si O Si Si O O O O O O O Si O Si Si Si O Si O O Si O Si O O O Si Si O O O O O O Si Si O O O O O O Si Si O O O O O Si Si O O O O Si O Si O Si O Hf Hf O Hf Hf Hf O O Hf Hf O O Hf Hf O Hf O O O O O O O Hf O Hf Hf O O O Hf O O O O O O Hf O O Hf O O O Hf O O O Hf O O O Hf O Hf O O O O O O O Hf Hf O Hf Hf O O O O Pa Mo O O O O O O O O Mo O O O Mo O O O Pa O O O O O O Mo O Mo O Mo O", "tags": "0001010101010001011001101010100111000001011010011110001100101100101111101222212122212212112121222111122122112211111112222221122111212121122121111111111111111111111111111111111", "positions_angstrom": [[4.192, 7.309, 6.41], [10.113, 2.678, 7.086], [5.676, 0.878, 5.288], [4.508, 4.617, 12.235], [7.445, 2.252, 6.793], [4.189, 7.312, 12.304], [2.158, 2.069, 6.564], [5.459, 8.261, 11.904], [2.629, 6.923, 6.182], [1.29, 2.395, 12.524], [1.363, 6.406, 8.51], [2.475, 5.919, 10.932], [7.486, 5.762, 8.744], [6.693, 7.176, 8.631], [5.198, 10.013, 6.107], [8.465, 0.282, 9.944], [8.448, 8.192, 6.543], [7.618, 5.422, 10.31], [8.866, 7.7, 10.953], [10.499, 6.681, 6.143], [5.989, 3.708, 5.42], [3.674, 2.931, 10.455], [0.876, 8.054, 10.54], [3.377, 1.341, 7.36], [10.271, 8.674, 12.929], [1.363, 6.176, 6.883], [7.824, 0.854, 15.018], [5.959, 2.256, 6.17], [5.601, 9.749, 12.542], [1.162, 3.162, 7.246], [6.44, 9.789, 7.128], [8.769, 5.532, 12.596], [1.198, 6.502, 10.122], [9.713, 10.232, 10.851], [8.837, 1.728, 7.39], [5.156, 6.067, 6.05], [8.263, 9.516, 8.946], [6.666, 4.734, 7.79], [5.213, 7.354, 9.248], [10.344, 5.154, 12.362], [4.788, 8.552, 5.504], [5.293, 1.95, 12.283], [4.84, 6.01, 10.051], [4.737, 2.256, 7.27], [7.194, 0.607, 10.905], [1.644, 3.34, 8.802], [6.424, 5.077, 6.196], [6.328, 0.69, 12.266], [7.364, 0.926, 13.49], [6.171, 7.08, 20.26], [0.228, 3.611, 12.627], [8.926, 6.031, 8.061], [8.643, 1.626, 8.998], [3.774, 10.405, 6.776], [4.128, 3.049, 12.005], [7.988, 6.469, 11.512], [4.245, 7.67, 8.007], [7.83, 5.786, 5.695], [5.257, 8.572, 10.31], [1.404, 4.589, 6.559], [0.673, 6.053, 13.45], [10.085, 8.705, 11.317], [8.938, 6.659, 6.55], [8.978, 0.225, 6.778], [0.818, 1.235, 13.518], [2.813, 1.052, 8.857], [0.073, 5.526, 10.787], [2.348, 2.281, 9.801], [1.342, 1.855, 10.989], [3.994, 5.94, 11.439], [6.708, 7.234, 12.138], [8.029, 9.513, 7.336], [10.135, 9.291, 15.816], [9.778, 1.482, 25.651], [4.53, 9.316, 24.55], [1.031, 7.877, 26.074], [6.279, 1.481, 25.651], [1.041, 2.957, 20.707], [9.778, 6.732, 25.65], [4.608, 9.58, 22.382], [2.78, 8.199, 24.257], [8.028, 9.319, 24.553], [2.779, 6.728, 25.647], [4.587, 4.325, 22.381], [1.026, 5.436, 26.016], [1.029, 4.065, 24.548], [9.878, 5.676, 21.86], [8.024, 5.438, 26.023], [2.754, 0.48, 21.982], [0.982, 4.312, 22.35], [8.03, 2.631, 26.077], [6.194, 4.454, 16.987], [6.279, 2.951, 24.262], [0.995, 9.573, 22.392], [8.03, 7.88, 26.078], [4.528, 7.877, 26.076], [8.028, 4.068, 24.551], [1.041, 6.871, 22.238], [6.094, 5.952, 18.491], [6.266, 0.511, 21.999], [8.047, 1.617, 22.232], [2.779, 2.949, 24.256], [4.527, 2.628, 26.076], [4.452, 8.336, 20.722], [8.024, 0.189, 26.026], [9.767, 0.229, 24.066], [0.996, 1.58, 22.252], [7.888, 2.597, 18.575], [1.031, 2.627, 26.075], [2.774, 0.224, 24.065], [2.788, 5.715, 21.951], [6.397, 9.558, 20.446], [4.548, 6.86, 22.178], [4.48, 2.996, 20.716], [4.315, 8.266, 18.587], [7.259, 9.978, 15.705], [2.775, 4.347, 20.493], [1.03, 9.315, 24.549], [9.778, 8.203, 24.262], [6.274, 0.228, 24.066], [1.026, 0.186, 26.018], [4.529, 4.066, 24.548], [2.776, 5.474, 24.064], [9.789, 4.274, 20.362], [10.278, 6.564, 16.614], [6.279, 6.729, 25.65], [6.273, 5.478, 24.064], [6.229, 5.674, 21.891], [2.742, 1.834, 20.464], [2.809, 7.075, 20.402], [4.529, 0.186, 26.021], [1.168, 3.416, 18.584], [6.28, 8.202, 24.262], [4.501, 1.594, 22.249], [9.767, 5.478, 24.065], [8.066, 2.933, 20.678], [9.776, 0.429, 21.982], [9.779, 2.953, 24.262], [2.779, 1.479, 25.648], [1.088, 8.286, 20.708], [4.529, 5.435, 26.02], [9.781, 1.777, 20.425], [6.256, 1.926, 20.514], [8.233, 8.144, 18.981], [10.081, 5.436, 18.25], [2.844, 4.089, 18.013], [1.744, 5.782, 18.221], [6.051, 4.511, 20.234], [8.375, 7.425, 14.763], [7.98, 4.392, 22.273], [8.026, 5.287, 18.56], [10.285, 6.727, 20.083], [5.659, 7.884, 14.588], [1.744, 9.441, 14.593], [0.662, 0.295, 15.128], [8.121, 6.95, 21.745], [1.496, 1.042, 16.373], [2.818, 2.782, 12.93], [7.004, 8.146, 15.555], [7.062, 2.064, 15.853], [7.972, 9.599, 22.404], [2.808, 3.902, 16.355], [0.346, 7.688, 14.749], [2.682, 7.514, 16.285], [9.37, 1.112, 15.246], [4.158, 3.038, 18.61], [6.61, 7.314, 17.112], [1.456, 8.383, 18.586], [9.107, 4.026, 16.49], [7.918, 8.458, 20.603], [4.088, 5.698, 18.191], [7.586, 3.362, 17.023], [2.782, 9.566, 20.571], [2.822, 7.41, 17.985], [9.658, 9.338, 20.627]]}, "run_times": ["melt and quench of 2 cells with the learned potential PET-MAD, 64 runs (175 atoms): 2,319 to 5,600 s each on 4 vCPUs (AMD EPYC, Intel Xeon).", "r²SCAN relaxation, 127 runs (175 atoms): 278 to 2,631 s each on 16 vCPUs (AMD EPYC, Intel Xeon).", "HSE06 single point, 4 runs (175 atoms): 526 to 1,227 s each on 16 vCPUs (AMD EPYC, Intel Xeon)."]}